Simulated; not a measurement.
{"formula": "Ca12Ag6In", "space_group": "Im-3", "property": "orbital make-up of the electronic states", "method": {"name": "r²SCAN, with Löwdin's projections of the states", "program": "our DFT code", "known_error": "In our tests on 61 crystals, our DFT code and VASP agreed within 0.05 eV on a centre and 1 point on a share nine times in ten, but another choice of orbitals often changes a share by 10 to 60% of itself, and typically moves a centre by 0.1 eV, or by 0.3 for an early metal's d and 0.7 for a metal's p."}, "notes": ["Our DFT code projects the states on free atoms' orbitals, made orthogonal by Löwdin's method, and our own script averages over energy, so counts and shares are approximate.", "A shell's centre is the mean energy of the middle 80% of its filled states, over all its element's atoms, and its marks are the means around their 10% and 90% points. Its count includes its share of the bonds, so a formally empty shell has one too.", "Energies are from the Fermi level, and states are counted down to −12 eV, or −17 for In 5s and In 5p. A shell may have gaps between its marks, so its centre is a mean and needn't be a level. Weight in a distant band can pull a mark far out, and the centre too.", "Densities of states are of both spins, and are converged to about 5%, except beside narrow peaks and in dips. Those at the Fermi level are averaged over about 0.1 eV, so beside a steep edge they take in its tail.", "The empty d shell of Ca is projected on for the shares, and not for the counts.", "The d shell of Ca is wide enough to take in part of the neighbours' states, so its weight at the Fermi level can be too high.", "These states are calculated without spin–orbit coupling, which would split In 5p."], "caution": "Some of these results are doubtful; see the notes after them.", "values": {"filled_shells": {"Ag 4d": {"electrons_per_atom": 9.9, "centre_eV": -5.11, "lower_mark_eV": -5.7, "upper_mark_eV": -4.6}, "In 5s": {"electrons_per_atom": 1.7, "centre_eV": -4.99, "lower_mark_eV": -5.6, "upper_mark_eV": -2.3}, "In 5p": {"electrons_per_atom": 3.9, "centre_eV": -1.06, "lower_mark_eV": -2.2, "upper_mark_eV": -0.2}}, "states_at_the_fermi_level_per_eV_per_atom": 0.78, "mean_states_per_eV_per_atom_in_ranges_from_the_fermi_level": {"−1.5 to 0 eV": 0.51, "−0.3 to 0 eV": 0.65, "0 to 0.3 eV": 0.79, "0 to 1.5 eV": 0.74}, "shares_at_the_fermi_level_percent": {"Ca 3d": 52, "In 5p": 7, "Ag 4d": 1, "the rest": 41}, "states_at_the_fermi_level_per_eV_per_atom_of_its_element": {"Ca 3d": 0.64, "Ag 4d": 0.021, "In 5s": 0.006, "In 5p": 0.97}}, "structure": {"cell": {"a": 10.527}, "sites": [["Ca", "24g", 0, 0.1814, 0.2917], ["Ag", "12e", 0.1299, 0, 0.5], ["In", "2a", 0, 0, 0]], "relaxed_in": "r²SCAN", "starting_structure": "a calculated one from the Alexandria database"}, "ground_state": {"method": "r²SCAN", "program": "our DFT code", "energy_above_hull_meV_per_atom": 50, "magnetic_order": "none"}, "notes_on_the_results": {"notes": ["Within 1.5 eV of the Fermi level the density of states, per eV and atom and averaged over about 0.1 eV, is highest (1.33) at the upper end of that range. Within 1.5 eV of the Fermi level it is lowest (0.23) at −1.15 eV.", "The rest of the states lies in shells that aren't named, such as most elements' outer s, or in no orbital, as between the atoms. At the Fermi level it is so large that the named shells are a poor description. Most metals' empty p shells aren't projected on, so their neighbours' counts and shares take in part of that weight."]}, "run_times": {"this_property": ["Our DFT code, r²SCAN single point with density of states, 2 runs (19 atoms, 5×5×5 k-mesh, 9×9×9 k-mesh for the density of states): 32 to 51 s each on 16 vCPUs.", "Of these, the runs added for the analysis of the shells (methods run: r²SCAN) used 8.5 vCPU-minutes.", "Of these, the runs added for the analysis of the Fermi level (methods run: r²SCAN) used 14 vCPU-minutes.", "A calculation may also rest on runs that weren't added for it."]}}